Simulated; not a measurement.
{"property": "capture of carriers at a defect's level", "host": "SiGe, ordered as zinc blende (the real alloy is random)", "formula": "SiGe", "space_group": "F-43m", "defect": "Co on a site of Si", "symbol": "Co_Si", "level": "(-1/-2)", "series": ["Capture at the levels of Co_Si in SiGe, ordered as zinc blende (the real alloy is random)", "Capture at the (-1/-2) level of Co_Si in SiGe, ordered as zinc blende (the real alloy is random), alone and with a neighbouring defect", "Capture at the (-1/-2) level of defects on a site of Si in SiGe, ordered as zinc blende (the real alloy is random)", "Capture at the (-1/-2) level of Co on a group-IV site, in several hosts"], "method": "Every value is calculated by DFT, and not measured, in our plane-wave PAW DFT code. Each is under its method's name: the screened hybrid HSE06; DD-r²SCAN, which is r²SCAN with a share of 1/ε∞ = 0.081 of unscreened exact exchange; the middle-range hybrid HISS; or plain r²SCAN, whose gap is too narrow. The cell has 216 sites, on r²SCAN's lattice, with a shifted 2×2×2 k-mesh and smooth cutoffs centred on 390 eV (HSE06 and HISS) and 510 eV (DD-r²SCAN and r²SCAN). The defect's runs and the band edges take large frozen cores for Ge. Each charge's start came from a search of many sites, shapes and spins in r²SCAN and HSE06. HSE06 relaxed those starts. To find two states that a downhill path joins, one charge's structure is then given the other charge and relaxed. Each method relaxed both states at those spins, and followed each along the line through the minima, with closed shells kept unpolarised. Lower electronic states were searched for at both minima's structures, and not at the other points. The points take a looser SCF tolerance than the default, which moved a test's energy by under 0.2 meV. Where the carrier leaves its orbital on the defect, the difference of the two curves is extended as a straight line. Levels have Kumagai and Oba's correction (Phys. Rev. B 89, 195205), and count from that method's own band edges. Cross-sections follow Alkauskas, Yan and Van de Walle (Phys. Rev. B 90, 075202), on each method's anharmonic curves. All take HSE06's electron–phonon coupling with the bands within 26 meV of the edge, uncorrected for the cell's charge, and a point charge's Sommerfeld factor at HSE06's harmonic mean mass. That analysis is by our own code. There is no spin–orbit coupling, dispersion term, vibrational entropy or narrowing of the gap by vibrations.", "lab_check": {"result": "This kind missed most of the marks that were set before it was compared with measurements. Only its levels passed. The figures are HSE06's, mostly for Si, Ge and GaN, and no gate oxide or silicon nitride was checked.", "levels": "Passed in HSE06 and DD-r²SCAN, and missed in the other two. 55 of 57 were found, and missed by 0.13 eV on average (10% of the gap), and by up to 0.67. DD-r²SCAN's missed by 0.13, HISS's by 0.18 and r²SCAN's by 0.28. Differences within a host missed by 0.14 eV, which is 90% of their mean size, though those over 0.2 eV had the right sign in 93% of pairs. The only three in oxides (Ga₂O₃ and ZnO) were all about 0.4 eV too shallow (34 to 71% of their depth). HSE06's gaps of GaN and AlN are 8% too narrow, and the other hybrids' 5 to 16% too wide. Oxides' gaps may be further off.", "relaxation_energies": "Missed. 20 were too large by 0.17 eV on average (53% of the measured mean), as an offset and not a factor, and the other hybrids' were larger still. In GaN about 0.07 eV of that comes from how the measured ones are defined. Changes within a host were good to 28%, and those over 0.1 eV had the right sign in 96% of pairs. Ten phonon energies were 37% too low, largely as they leave out the ions beyond the cell.", "light": "Missed. All 16 energies were too low, by 0.45 eV on average (17%; DD-r²SCAN's missed by 12% and HISS's by 11%) and by up to 1.3 in ZnO, though changes over 0.2 eV within a host all had the right sign. Ten widths in GaN were within 11% on average, but their order was unreliable.", "cross_sections": "Missed badly. 30 of 44 got a value. The 16 that release under three times their relaxation energy were off by a median factor of 10, and by up to 10⁵. The other 14 were off by a median factor of about 6,000, and by up to 10¹⁰ or more, nearly all too low, as were all 7 at attractive centres.", "barriers": "Missed. The cross-sections' own had a value for only 11, which missed by 0.02 eV on average, or as much as their size. Of the 16 classical barriers on the curves, 8 were under 0.1 eV, and the rest were 0.12 to 2.3 eV. So a high barrier or a small cross-section here doesn't show that the real capture is slow."}, "known_error": "A random sample, of 69 levels of 25 defects, was repeated in HSE06 in a cell about twice as large, at one k-point. In gaps over 2 eV the levels moved by 0.3% of the gap on average, the relaxation energies by 1.5% of their mean and the barriers by 5% of theirs. In narrower gaps those were 1.3%, 7% and 27%, the last mostly in a few cases. Cross-sections typically moved under twofold, but at worst by over 10⁵ (in Ge). By the later, fuller set of those repeats, about one in nine distances between the minima, and one in seven Huang–Rhys factors, moved by 10% or more. Searching 26 crossings in all coordinates changed their barriers by about 20% of their mean, and lowered 5 by over 0.1 eV. In a small cell, VASP's HSE06 repeated 172 sums of the two relaxation energies to 0.3% of their mean in the wider gaps, and to 0.5% in the narrower. In one more it ended in another electronic state, and was 55% higher. A barrier that rests on an extended curve is rough. Searching 47 defects again, with three times the random moves, found a state that was over 0.1 eV lower at 5 of their 154 stable charges (3%), all in oxides.", "definitions": "Q is the mass-weighted distance along the straight line from the higher charge's minimum (x = 0) to the lower's (x = 1). A charge's relaxation energy is its energy at the other's structure above its own minimum. Its phonon energy is from the cell's curvature along Q about that minimum, and its Huang–Rhys factor counts the phonons in its relaxation. A barrier on the curves is the least classical energy at which the two states meet, with the carrier at its band's edge. Tunnelling or a crossing off the line can make a real activation energy far lower, and a repulsive centre's field adds to it. Marcus's is (released − λ)²/4λ, for the mean relaxation energy λ, where the two are within twofold. A capture is inverted if it releases more than the final charge's relaxation energy. Light's energies are vertical ones, between the level and that band's edge. They're given where they lie in the gap and both charges keep the carrier on the defect, and don't show that it glows. A width is at half height, for a Gaussian. It takes one vibration along the line for all those in the cell, and so is narrower than they would give wherever soft and stiff ones both take part. A cross-section is for direct capture by many phonons alone, into one final structure, and is the coefficient over √(3kT/m), with the density-of-states mass. It leaves out capture through excited or hydrogen-like states, other vibrations, Auger capture and light, so a real one can be far larger. The carrier is taken to be in its band, though many oxides trap holes by themselves. A host's atom between the sites, with an empty site beside it, has sometimes just swung aside by about 1 Å, with its bonds whole. A small v is a vacancy.", "notes_with_values_in_HSE06_unless_they_name_another_method": ["Some of these results are doubtful; see the notes after them."], "band_gap_eV": {"HSE06": 1.09, "DD-r²SCAN": 1.1, "HISS": 1.35, "r²SCAN": 0.77}, "level_above_valence_band_eV": {"HSE06": 0.59, "DD-r²SCAN": 0.64, "HISS": 0.7, "r²SCAN": 0.58}, "distance_between_the_minima_u½Å": {"HSE06": 1.73, "DD-r²SCAN": 1.88, "HISS": 1.59, "r²SCAN": 1.78}, "longest_move_of_an_atom_Å": {"HSE06": 0.09, "DD-r²SCAN": 0.08, "HISS": 0.06, "r²SCAN": 0.07}, "states": [{"charge": -1, "net_spin_μB": 2, "structure_in_HSE06": "One Co lies on a 4-fold site of Si, with 4 Ge at 2.37 to 2.39 Å.", "relaxation_energy_eV": {"HSE06": 0.08, "DD-r²SCAN": 0.08, "HISS": 0.11, "r²SCAN": 0.06}, "phonon_energy_meV": {"HSE06": 15, "DD-r²SCAN": 14, "HISS": 20, "r²SCAN": 13}, "Huang_Rhys_factor": {"HSE06": 5.1, "DD-r²SCAN": 5.6, "HISS": 5.7, "r²SCAN": 4.5}}, {"charge": -2, "net_spin_μB": 3, "structure_in_HSE06": "One Co lies on a 4-fold site of Si, with 4 Ge at 2.37 Å.", "relaxation_energy_eV": {"HSE06": 0.09, "DD-r²SCAN": 0.09, "HISS": 0.13, "r²SCAN": 0.08}, "phonon_energy_meV": {"HSE06": 16, "DD-r²SCAN": 14, "HISS": 21, "r²SCAN": 14}, "Huang_Rhys_factor": {"HSE06": 5.7, "DD-r²SCAN": 6.1, "HISS": 6.1, "r²SCAN": 5.4}}], "electron_capture": {"reaction": "Co_Si(-1) + e⁻ → Co_Si(-2)", "centre": "repulsive", "energy_released_eV": {"HSE06": 0.5, "DD-r²SCAN": 0.46, "HISS": 0.65, "r²SCAN": 0.19}, "barrier_on_the_curves_eV": {"HSE06": 0.43, "DD-r²SCAN": 0.41, "HISS": 0.5, "r²SCAN": 0.04}, "Marcus's_barrier_eV": {"HSE06": 0.51, "DD-r²SCAN": 0.43, "HISS": 0.58, "r²SCAN": 0.06}, "emitted_light_eV": {"HSE06": 0.41, "DD-r²SCAN": 0.37, "HISS": 0.52, "r²SCAN": 0.12}, "its_width_at_0_K_eV": {"HSE06": 0.09, "DD-r²SCAN": 0.08, "HISS": 0.12, "r²SCAN": 0.08}, "absorbed_light_that_frees_the_carrier_eV": {"HSE06": 0.58, "DD-r²SCAN": 0.54, "HISS": 0.76, "r²SCAN": 0.25}, "doubts_on_the_cross_section": "In HSE06 the capture releases over three times its relaxation energy, where one vibration gives far too little, and other routes usually take over. The coupling is that of one of several orbitals of nearly the same energy, so the carrier's own may differ.", "direct_multiphonon_cross_section_at_300_K_cm²": {"HSE06": 1.5e-22, "DD-r²SCAN": 4.2e-22, "HISS": 2.9e-23, "r²SCAN": 1.2e-17}, "its_range_among_the_hybrids_in_decades": 1.2, "in_HSE06": {"coupling_eV_per_u½Å": 0.0032, "coupling_taken_at": "Co_Si(-2)", "Sommerfeld_factor_at_300_K": 0.045, "coefficient_at_300_K_cm³_per_s": 3.1e-15, "cross_section_cm²": {"150 K": "under 1e-24", "450 K": 7.3e-21}, "its_activation_energy_near_300_K_eV": 0.27}}, "hole_capture": {"reaction": "Co_Si(-2) + h⁺ → Co_Si(-1)", "centre": "attractive", "energy_released_eV": {"HSE06": 0.59, "DD-r²SCAN": 0.64, "HISS": 0.7, "r²SCAN": 0.58}, "barrier_rests_on_an_extended_curve_in": "DD-r²SCAN, HISS and r²SCAN", "barrier_on_the_curves_eV": {"HSE06": "not found, as the level stops moving", "DD-r²SCAN": 1.23, "HISS": 0.85, "r²SCAN": "1.2 to 2.3, by where the extension begins"}, "Marcus's_barrier_eV": {"HSE06": 0.75, "DD-r²SCAN": 0.94, "HISS": 0.72, "r²SCAN": 0.96}, "emitted_light_eV": {"HSE06": 0.51, "DD-r²SCAN": 0.56, "HISS": 0.59, "r²SCAN": 0.52}, "its_width_at_0_K_eV": {"HSE06": 0.07, "DD-r²SCAN": 0.07, "r²SCAN": 0.05}, "absorbed_light_that_frees_the_carrier_eV": {"HSE06": 0.68, "DD-r²SCAN": 0.73, "HISS": 0.83, "r²SCAN": 0.66}, "doubts_on_the_cross_section": "An attractive centre often captures much faster through its hydrogen-like states.", "direct_multiphonon_cross_section_at_300_K_cm²": {"DD-r²SCAN": "under 1e-24", "HISS": 6.3e-22}, "in_HSE06": {"coupling_eV_per_u½Å": 0.022, "coupling_taken_at": "Co_Si(-1)", "Sommerfeld_factor_at_300_K": 11.0}}, "agreement_between_methods": {"the_level_lies": {"in the gap's upper half": "HSE06, DD-r²SCAN, HISS and r²SCAN"}, "the_lower_barrier_on_the_curves_is": {"the electron's": "DD-r²SCAN and HISS"}, "the_electron's_capture_is": {"inverted": "HSE06, DD-r²SCAN, HISS and r²SCAN"}, "the_hole's_capture_is": {"inverted": "HSE06, DD-r²SCAN, HISS and r²SCAN"}, "range_of_λ_among_the_hybrids_as_percent_of_its_mean": 39}, "atoms_in_HSE06": {"orbital_that_takes_the_carrier": "By Löwdin's projections at x = 0.5 and one k-point, which can make like atoms differ, it has 28% on Ge4 (mostly p), 11% on Ge3 (mostly p) and 6% on Co1 (mostly d), and 13% on the half of the atoms that is furthest from the defect.", "bonds_and_near_distances_that_change_most_Å_from_-1_to_-2": ["Ge3–Si1 2.425 → 2.386", "Ge4–Si2 2.425 → 2.386", "Si2–Ge6 2.421 → 2.391", "Ge5–Si1 2.421 → 2.391", "Ge4–Co1 2.393 → 2.367", "Ge3–Co1 2.392 → 2.367"], "columns": "atom | place at x = 0, in Å from the defect's middle | move to x = 1, in Å | moments at x = 0 and 1, in μB", "nearest_atoms": ["Co1 | 0.00 0.00 0.00 | 0.00 0.02 0.00 | 2.19 2.39", "Ge1 | 1.36 -1.35 1.38 | 0.00 0.01 -0.02 | 0.04 0.04", "Ge2 | -1.36 -1.35 -1.39 | 0.00 0.00 0.02 | 0.04 0.04", "Ge3 | -1.33 1.46 1.35 | -0.04 -0.07 0.02 | -0.10 0.04", "Ge4 | 1.33 1.46 -1.35 | 0.04 -0.07 -0.02 | -0.10 0.04", "Si1 | -2.72 0.03 2.72 | -0.05 0.03 0.04 | -0.03 0.01", "Si2 | 2.72 0.03 -2.73 | 0.05 0.03 -0.04 | -0.03 0.01", "Ge5 | -4.13 1.40 4.13 | -0.04 0.00 0.03 | -0.02 0.01", "Ge6 | 4.13 1.40 -4.13 | 0.04 0.00 -0.03 | -0.02 0.01"]}, "curves_in_HSE06": {"columns": "x | Q in u½Å | the cell's energy in eV above its own minimum, of Co_Si(-1) | of Co_Si(-2). Brackets mark a point that the curve leaves out, as one charge's electrons are changing their state there or before it, and a dash one that wasn't obtained.", "points": ["-5.55 | -9.60 | 2.574 | (3.499)", "-4.02 | -6.95 | 1.388 | 2.186", "-2.62 | -4.53 | 0.598 | 1.168", "-1.29 | -2.24 | 0.146 | 0.477", "0.00 | 0.00 | 0.000 | 0.091", "0.25 | 0.43 | 0.005 | 0.051", "0.50 | 0.86 | 0.021 | 0.023", "0.75 | 1.30 | 0.045 | 0.006", "1.00 | 1.73 | 0.078 | 0.000", "2.24 | 3.87 | (0.216) | 0.139", "3.57 | 6.17 | – | 0.596", "4.95 | 8.57 | – | 1.392", "6.44 | 11.14 | – | 2.590"]}, "host_crystal": {"primitive_cell_Å": ["2.7734 -2.7734 0.0000", "-2.7734 0.0000 -2.7734", "2.7734 2.7734 0.0000"], "supercell_matrix": [[3, 6, 3], [3, 0, 3], [3, 0, -3]], "nearest_image_Å": 16.6, "means_over_directions_in_HSE06": {"optical_permittivity": 12.37, "static_permittivity": 12.4}, "masses_of_one_band_and_valley_in_HSE06": {"electron": {"density_of_states": 0.33, "harmonic_mean": 0.26}, "hole": {"density_of_states": 0.46, "harmonic_mean": 0.16}}}, "notes_on_the_results": {"notes_with_values_in_HSE06_unless_they_name_another_method": ["In HSE06 the level stops moving along the line before it reaches the valence band. An excited state, which an extended curve may follow, or other motions could still take it there, so this doesn't show that holes are captured slowly.", "In HISS the carrier changes its orbital on the defect between the minima. The curves keep to one orbital, so barriers beyond that change are less sure."]}, "run_times": ["HSE06 relaxation and search for lower electronic states in our DFT code, 3 runs (216 atoms): 44 to 86 s each on one H200.", "HSE06 in our DFT code: both charges' relaxations, the points of both curves, and the searches for lower electronic states (216 atoms): 553 s on one H200.", "HSE06 relaxation of the perfect supercell, and band edges in the primitive cell, in our DFT code (216 atoms): 18 s on one H200.", "HSE06 electron–phonon couplings with the band edges in our DFT code (216 atoms): 497 s on one H200.", "DD-r²SCAN in our DFT code: both charges' relaxations, the points of both curves, and the searches for lower electronic states (216 atoms): 910 s on one H200.", "DD-r²SCAN relaxation of the perfect supercell, and band edges in the primitive cell, in our DFT code (216 atoms): 23 s on one H200.", "HISS in our DFT code: both charges' relaxations, the points of both curves, and the searches for lower electronic states (216 atoms): 926 s on one H200.", "HISS relaxation of the perfect supercell, and band edges in the primitive cell, in our DFT code (216 atoms): 36 s on one H200.", "r²SCAN in our DFT code: both charges' relaxations, the points of both curves, and the searches for lower electronic states (216 atoms): 6,035 s on 32 vCPUs (Intel Xeon).", "r²SCAN relaxation of the perfect supercell, and band edges in the primitive cell, in our DFT code (216 atoms): 63 s on 32 vCPUs (AMD EPYC)."]}